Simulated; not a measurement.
{"material": "A free film of monoclinic (P2₁/c) ZrO2 with (110) faces, 8 layers of cations thick, at its crystal's own lattice, with 1 × (3 O replaced by 2 N) on each face of the cell", "series": ["A free film of monoclinic (P2₁/c) ZrO2 with (110) faces, 8 layers of cations thick, at its crystal's own lattice, with both faces ended alike. What changes is the ending.", "A free film of a compound in the phase monoclinic (P2₁/c) with (110) faces, 8 layers of cations thick, at its crystal's own lattice, with 1 × (3 O replaced by 2 N) on each face of the cell. What changes is the compound.", "A free film of ZrO2 with faces that come from the fluorite cube's {110}, 8 layers of cations thick, at its crystal's own lattice, with 1 × (3 O replaced by 2 N) on each face of the cell. What changes is the phase and its face."], "method": "Plane-wave PAW DFT in VASP 6.6.1, with static nuclei and a 600 eV cutoff, on a neutral periodic film of Zr16O26N4 with 14 Å of vacuum and a dipole correction. It was cut from the crystal's r²SCAN+rVV10 structure (indexed on a cell of 5.130, 5.234 and 5.291 Å at 90.0°, 99.1° and 90.0°), with a face of 5.291 × 7.328 Å at 96.4°. Energies are on a 2×1 k-mesh that is shifted off Γ. Levels are on a 2×2 one with Γ, which can miss a band's edge, and so are HSE06's energies, as differences from r²SCAN+rVV10's. One-shot HSE06 is HSE06's energy and levels on r²SCAN+rVV10's orbitals, without self-consistency. There is no vibrational energy, substrate or electrode. The learned potential PET-MAD, with an electrostatic term of ours, relaxed 575 arrangements of a face on 1 cut of the crystal, with the inside held, and then 44 whole films. It also relaxed 1 start made from the forms that like films take at another thickness or strain, in a smaller cell or in a like compound. With steps from PET-MAD, r²SCAN+rVV10 relaxed 5 structures, and this is the lowest that keeps the phase. The others ended +0.12, +0.21, +0.52 and +0.73 eV from it. No larger cell was searched, and no other phase unless this film or a like one fell into it. Every atom was free, with no symmetry. The other functionals' values are single points on that structure and on its crystal's. By our own marks, a film keeps its phase if at most a twentieth of its middle layers' bonds break, as few are new, and as vectors they lie within 0.42 Å of the crystal's on average. A bond that moves by over 1.2 Å counts as broken.", "known_errors": ["We have no measured energy for this sort of ending.", "The crystals' ionisation energies in HSE06, one-shot or self-consistent, against 9 from photoemission on oxides and GaN: 7% off on average (our mark is 10%), and 3 are too large in size; the changes between them are 71% off (mark 50%), and 24 of 27 go the right way. This missed our marks.", "A search with twice the effort, from another seed, found a lower form, by over 0.02 J/m², in 3 of 34 films with an ending or moved ions that keep their phase. The largest gain was 0.09 J/m², or 8% of their mean surface energy.", "The records give the forms so found, but a film with no such start may have missed as much.", "In PBEsol, Quantum ESPRESSO's energies for each area differ from VASP's by 1.1% on average, in 82 of our bare films.", "On average over the 319 of our bare ZrO2 films that had both, one-shot HSE06 differs from self-consistent HSE06 by 0.2% in the energy for each area, +0.05 eV (+0.6%) in the ionisation energy and +0.12 eV (+2.4%) in the gap."], "thickness_at_the_crystal's_density_nm": 1.46, "r²SCAN+rVV10_phase": "Of the 78 bonds that its middle has as cut, it has broken 0, and it has made 0 new. As vectors they lie 0.14 Å from the crystal's. The coordination there is 6.7. So it keeps its phase.", "energies": {"about": "The film's energy over that of its crystal and the gases, for the area of its two faces, so it's their mean. The cell takes up 4 NH3 and gives off 6 H2O, as free molecules at 0 K.", "surface_energy_J_per_m2": {"r²SCAN+rVV10": 3.793, "r²SCAN": 3.525, "PBEsol": 3.22, "LDA": 3.627, "one-shot HSE06": 3.232, "HSE06": 3.234, "spread_as_percent_of_the_main_value": 15}, "the_compound's_usual_phase": "monoclinic (P2₁/c)", "the_film's_energy_over_that_phase's_crystal_and_the_gases_meV_per_cation": {"r²SCAN+rVV10": 1140.3, "r²SCAN": 1059.7, "PBEsol": 968.0, "LDA": 1090.5, "one-shot HSE06": 971.7, "HSE06": 972.3}, "coverage": "2.59 × (3 O replaced by 2 N) per nm²", "energy_of_the_change_from_the_bare_film_eV": {"for": "each (3 O replaced by 2 N)", "r²SCAN+rVV10": 5.006, "r²SCAN": 4.889, "PBEsol": 4.443, "LDA": 4.964, "one-shot HSE06": 4.472, "HSE06": 4.481, "methods_agree_on_the_sign": "yes"}}, "r²SCAN+rVV10_stress": {"about": "The film's stress beyond its crystal's, as the mean of its two faces. It's positive where a face would shrink, and x is along the cell's first axis.", "surface_stress_N_per_m": {"xx": -1.53, "yy": 3.27, "xy": -0.46}}, "levels_eV": {"the_top's_vacuum_over_the_bottom's": {"r²SCAN+rVV10": -0.01, "r²SCAN": -0.01, "PBEsol": -0.01, "LDA": -0.01, "HSE06": -0.01}, "about_the_edges": "Against the vacuum beside each face. The film's own edges are its last filled and first empty levels, wherever in the film they lie. The crystal's edges are those of the bulk, placed by the mean potential at the middle layers' cations, so they leave out surface states and confinement.", "the_film's_own_edges": {"r²SCAN+rVV10": {"top": {"ionisation_energy": 5.12, "electron_affinity": 1.87}, "bottom": {"ionisation_energy": 5.13, "electron_affinity": 1.88}, "gap": 3.25}, "one-shot HSE06": {"top": {"ionisation_energy": 5.63, "electron_affinity": 1.47}, "bottom": {"ionisation_energy": 5.63, "electron_affinity": 1.48}, "gap": 4.16}, "HSE06": {"top": {"ionisation_energy": 5.56, "electron_affinity": 1.46}, "bottom": {"ionisation_energy": 5.57, "electron_affinity": 1.47}, "gap": 4.1}}, "the_crystal's_edges": {"r²SCAN+rVV10": {"top": {"ionisation_energy": 5.88, "electron_affinity": 1.74}, "bottom": {"ionisation_energy": 5.89, "electron_affinity": 1.75}, "gap": 4.15}, "one-shot HSE06": {"top": {"ionisation_energy": 6.62, "electron_affinity": 1.3}, "bottom": {"ionisation_energy": 6.62, "electron_affinity": 1.31}, "gap": 5.31}, "HSE06": {"top": {"ionisation_energy": 6.49, "electron_affinity": 1.27}, "bottom": {"ionisation_energy": 6.5, "electron_affinity": 1.28}, "gap": 5.22}}, "change_in_the_crystal's_ionisation_energy_from_the_bare_film_as_the_faces'_mean": {"r²SCAN+rVV10": -0.19, "one-shot HSE06": -0.19, "HSE06": -0.24, "methods_agree_on_the_sign": "yes"}}, "r²SCAN+rVV10_structure": {"about": "Coordinations are Hoppe's effective ones, with their weighted bond lengths. An anion's charge is Bader's, with its hydrogens'. A face's anions are those down to 1.2 Å under its outer layer of cations.", "space_group_within_0.05_A": "P-1", "its_cut_leaves_two_like_faces": true, "the_crystal": {"coordination": 6.7, "bond_A": 2.143, "bader_charge_e": 2.67, "anions": ["4 O on 3 cations at 2.10 Å, -1.31 e", "4 O on 4 cations at 2.21 Å, -1.36 e"]}, "layers_of_cations_from_the_top": {"coordination": [4.8, 5.9, 6.8, 6.6, 6.6, 6.8, 5.9, 4.8], "bond_A": [2.062, 2.149, 2.159, 2.144, 2.144, 2.159, 2.149, 2.062], "bader_charge_e": [2.49, 2.55, 2.64, 2.67, 2.67, 2.64, 2.55, 2.49]}, "spacings_between_them_A": [1.463, 2.066, 1.558, 2.108, 1.558, 2.066, 1.464], "their_changes_from_the_crystal's_percent": [-3.7, -2.5, 2.5, -0.6, 2.5, -2.5, -3.7], "each_face's_anions_and_any_foreign_ones_inside": {"top": ["1 O on 2 cations at 2.07 Å, -1.38 e", "3 O on 3 cations at 2.13 Å, -1.32 e"], "bottom": ["1 O on 2 cations at 2.07 Å, -1.38 e", "3 O on 3 cations at 2.13 Å, -1.32 e"], "inside": ["4 N on 4 cations at 2.15 Å, -1.68 e"]}, "cell_A": [[5.291, 0.0, 0.0], [-0.814, 7.283, 0.0], [0.0, 0.0, 27.2]], "fractional_positions": {"O": "0.3534 0.5048 0.7435; 0.8753 0.5142 0.7403; 0.0803 0.0054 0.7395; 0.7291 0.2199 0.6956; 0.2480 0.3185 0.6647; 0.4816 0.0348 0.6057; 0.6229 0.4285 0.6057; 0.9832 0.0446 0.6056; 0.1434 0.5256 0.5796; 0.8238 0.7585 0.5570; 0.3374 0.8568 0.5315; 0.9912 0.2439 0.5272; 0.4922 0.2527 0.5246; 0.5523 0.5493 0.4754; 0.0533 0.5580 0.4728; 0.7070 0.9451 0.4685; 0.2208 0.0435 0.4430; 0.9012 0.2765 0.4204; 0.0617 0.7574 0.3944; 0.5633 0.7672 0.3943; 0.4218 0.3737 0.3943; 0.7967 0.4839 0.3353; 0.3157 0.5826 0.3043; 0.9632 0.7967 0.2604; 0.1697 0.2880 0.2597; 0.6916 0.2973 0.2565", "Zr": "0.0800 0.2861 0.7284; 0.1397 0.7377 0.7232; 0.6089 0.5084 0.6819; 0.7152 0.9710 0.6620; 0.1778 0.7942 0.6029; 0.2656 0.2720 0.5892; 0.7126 0.0108 0.5398; 0.7916 0.4881 0.5377; 0.2530 0.3138 0.4623; 0.3320 0.7911 0.4602; 0.7793 0.5302 0.4108; 0.8669 0.0080 0.3971; 0.3300 0.8312 0.3380; 0.4362 0.2938 0.3180; 0.9054 0.0645 0.2768; 0.9647 0.5163 0.2715", "N": "0.4154 0.7591 0.6694; 0.9080 0.7333 0.6637; 0.1370 0.0686 0.3363; 0.6296 0.0432 0.3306"}}, "run_times": ["a crystal's r²SCAN+rVV10 relaxation in VASP, with steps from PET-MAD, 10 runs (12 to 24 atoms): 274 to 1,537 s each on 16 vCPUs (AMD EPYC, Intel Xeon).", "a search of the faces with the learned potential PET-MAD, 5 runs (46 to 48 atoms): 105 to 198 s each on 16 vCPUs (Intel Xeon).", "a film's r²SCAN+rVV10 relaxation in VASP, with steps from PET-MAD, 6 runs (46 to 48 atoms): 565 to 810 s each on 16 vCPUs (AMD EPYC, Intel Xeon).", "relaxations with the learned potential PET-MAD, 3 runs (46 to 48 atoms): 30 to 41 s each on 8 vCPUs (AMD EPYC, Intel Xeon).", "a film's single points in VASP, in r²SCAN+rVV10, r²SCAN, PBEsol and the LDA, with Bader's charges by critic2, 2 runs (46 to 48 atoms): 659 to 1,426 s each on 16 vCPUs (AMD EPYC).", "a film's one-shot HSE06 single point in VASP, after one in r²SCAN+rVV10, 2 runs (46 to 48 atoms): 578 to 641 s each on 16 vCPUs (Intel Xeon).", "a film's HSE06 single point in VASP, after one in r²SCAN+rVV10, 2 runs (46 to 48 atoms): 4,874 to 5,222 s each on 32 vCPUs (AMD EPYC).", "a crystal's single points in VASP, in r²SCAN+rVV10, r²SCAN, PBEsol and the LDA, with Bader's charges by critic2 (12 atoms): 163 s on 8 vCPUs (Intel Xeon).", "a crystal's one-shot HSE06 single point in VASP, after one in r²SCAN+rVV10, 2 runs (12 atoms): 160 to 197 s each on 8 vCPUs (AMD EPYC, Intel Xeon).", "a crystal's HSE06 single point in VASP, after one in r²SCAN+rVV10, 2 runs (12 atoms): 1,028 to 1,148 s each on 32 vCPUs (AMD EPYC).", "a crystal's single points in VASP, in r²SCAN+rVV10, r²SCAN, PBEsol and the LDA, with Bader's charges by critic2 (12 atoms): 179 s on 16 vCPUs (AMD EPYC).", "a crystal's r²SCAN+rVV10 relaxation in VASP, with steps from PET-MAD, 2 runs (12 atoms): 330 to 446 s each on 8 vCPUs (Intel Xeon).", "a molecule's r²SCAN+rVV10 relaxation in VASP, and its single points in the other functionals, 2 runs (3 to 4 atoms): 344 to 457 s each on 16 vCPUs (AMD EPYC, Intel Xeon)."]}